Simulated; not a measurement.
{"formula": "Nb2MoRu", "space_group": "P4/mmm", "property": "Bader charges", "method": {"name": "r²SCAN, with Bader's analysis of the density", "program": "our DFT code", "known_error": "In our tests on over 100 crystals, our DFT code's and VASP's mean charges of an element differed by 0.01 e in the median, and by about 0.3 e at most, in perchlorates, where our DFT code's match a calculation with all the electrons."}, "notes": ["A Bader charge is not an oxidation state: in a salt it's usually smaller, and in an alloy it also counts how the atoms share the space.", "Our own script averages the atoms' charges, and gives any maximum of the density on a bond between two like atoms of a non-metal or metalloid to those atoms.", "Electrons between the atoms, as in an electride, count as an atom's unless the density has a maximum there."], "values": {"mean_charges_e": {"Nb": 0.91, "Mo": -0.49, "Ru": -1.33}, "mean_basin_volumes_Å3": {"Nb": 14.0, "Mo": 17.5, "Ru": 19.3}}, "structure": {"cell": {"a": 4.51, "c": 3.183}, "sites": [["Nb", "2e", 0, 0.5, 0.5], ["Mo", "1a", 0, 0, 0], ["Ru", "1c", 0.5, 0.5, 0]], "relaxed_in": "r²SCAN", "starting_structure": "a calculated one from the Open Quantum Materials Database"}, "ground_state": {"method": "r²SCAN", "program": "our DFT code", "energy_above_hull_meV_per_atom": 0, "magnetic_order": "none"}, "run_times": {"this_property": ["Our DFT code, r²SCAN single point with Bader charges (4 atoms, 3,328 k-points): 23 s on 4 vCPUs (AMD EPYC)."]}}